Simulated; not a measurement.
{"formula": "YAl3N4", "space_group": "Cm", "property": "Seebeck coefficient against doping and temperature", "of": {"carriers": "electrons"}, "method": {"name": "Boltzmann equation at a constant relaxation time, on HSE06's bands with spin–orbit coupling, as our own script fitted them to its levels and r²SCAN's", "program": "The DFT code and BoltzTraP2 26.3.1"}, "notes": ["BoltzTraP2 interpolated the bands from 281 k-points that symmetry leaves distinct, and misses further points near the edges by about 1 meV.", "Each mass is that of one parabolic band with as many electrons and the same conductivity or Seebeck coefficient.", "The values without an axis are for grains of all orientations side by side. In so low a symmetry the axes are the conductivity's principal ones, which are found anew at each doping and temperature.", "While one sign of carrier conducts, the coefficient depends on how the relaxation time changes with energy, and not on its length. The second set of values has scattering in proportion to the density of states, which in doped crystals missed measurements by more, nearly always falling short, and sometimes had the wrong sign.", "The highest power factor is sought among the dopings of 10¹⁷ to 10²¹ per cm³ that give the coefficient the carriers' own sign, and leave the Fermi level within 0.5 eV of the gap.", "Doping only moves the Fermi level in the static crystal's bands, which is crude at 10²¹ per cm³. Phonon drag and polarons are left out, and whether the crystal can be so doped or so heated isn't calculated.", "The remaining notes are on the crystal's structure and ground state.", "The gap in r²SCAN is typically 20 to 30% too narrow, by our tests."], "caution": "Some of these results are doubtful; see the notes after them.", "structure": {"cell": {"a": 11.845, "b": 3.27, "c": 5.734, "beta": 118.32}, "sites": [["Y", "2a", 0, 0, 0], ["Al", "2a", 0.236, 0, 0.8851], ["Al", "2a", 0.4981, 0, 0.4855], ["Al", "2a", 0.7509, 0, 0.4139], ["N", "2a", 0.0531, 0, 0.6809], ["N", "2a", 0.3038, 0, 0.2897], ["N", "2a", 0.5733, 0, 0.2668], ["N", "2a", 0.7878, 0, 0.784]], "relaxed_in": "r²SCAN", "starting_structure": "an ordered model of a disordered alloy, made by putting other elements into a structure from the Materials Project or the Crystallography Open Database and relaxing it with the learned potential PET-OMat"}, "values": {"net_doping_per_cm3": [1e+18, 1e+19, 1e+20, 1e+21], "seebeck_coefficient_microvolt_per_K": {"300 K": [-333, -152, -41, null], "600 K": [-423, -231, -80, null], "900 K": [-477, -283, -114, null]}, "seebeck_coefficient_with_scattering_by_density_of_states_microvolt_per_K": {"300 K": [-284, -113, -22, null], "600 K": [-373, -184, -46, null], "900 K": [-424, -231, -70, null]}, "seebeck_coefficient_by_axis_microvolt_per_K": {"best conducting": {"300 K": [-334, -152, -42, null], "600 K": [-424, -232, -81, null], "900 K": [-478, -283, -115, null]}, "second": {"300 K": [-334, -152, -42, null], "600 K": [-424, -232, -82, null], "900 K": [-479, -284, -116, null]}, "third": {"300 K": [-332, -151, -40, null], "600 K": [-422, -230, -78, null], "900 K": [-475, -280, -110, null]}}, "conductivity_over_relaxation_time_1e18_per_ohm_m_s": {"300 K": [0.096, 0.95, 8.5, null], "600 K": [0.092, 0.91, 8.3, null], "900 K": [0.088, 0.88, 8.1, null]}, "conductivity_over_relaxation_time_by_axis_1e18_per_ohm_m_s": {"best conducting": {"300 K": [0.1, 1.0, 9.2, null], "600 K": [0.1, 0.99, 9.0, null], "900 K": [0.096, 0.95, 8.8, null]}, "second": {"300 K": [0.1, 1.0, 9.1, null], "600 K": [0.099, 0.98, 9.0, null], "900 K": [0.095, 0.94, 8.8, null]}, "third": {"300 K": [0.083, 0.81, 7.1, null], "600 K": [0.079, 0.78, 6.9, null], "900 K": [0.075, 0.74, 6.6, null]}}, "fermi_level_above_the_conduction_band_bottom_eV": {"300 K": [-0.03, 0.05, 0.25, null], "600 K": [-0.12, 0.01, 0.24, null], "900 K": [-0.24, -0.05, 0.23, null]}, "conductivity_mass_in_electron_masses": {"300 K": [0.29, 0.3, 0.33, null], "600 K": [0.3, 0.31, 0.34, null], "900 K": [0.32, 0.32, 0.35, null]}, "seebeck_mass_in_electron_masses": {"300 K": [0.29, 0.29, 0.3, null], "600 K": [0.29, 0.29, 0.3, null], "900 K": [0.29, 0.3, 0.3, null]}, "highest_power_factor_over_relaxation_time_1e10_W_per_m_K2_s": {"300 K": 2.2, "600 K": 6.0, "900 K": 11}, "doping_at_that_power_factor_per_cm3": {"300 K": 1e+19, "600 K": 4e+19, "900 K": 7e+19}, "seebeck_coefficient_at_that_power_factor_microvolt_per_K": {"300 K": -131, "600 K": -136, "900 K": -138}, "gap_of_these_bands_eV": 3.7}, "ground_state": {"method": "r²SCAN", "program": "dft", "energy_above_hull_meV_per_atom": 276, "magnetic_order": "none"}, "notes_on_the_results": {"notes": ["The bands are r²SCAN's, corrected by a fit to HSE06's own levels at 66 k-points. Near the edges the fit misses a point that is left out of it by about 2 meV, on average.", "The bands have a gap of 3.70 eV, against a gap of 2.98 eV in r²SCAN with spin–orbit coupling.", "Within 0.3 eV of their bottom, the conduction bands have minima at Γ (one valley).", "A null Seebeck coefficient at one doping is where the Fermi level would lie over 0.5 eV beyond the gap, which wasn't calculated."], "on_the_method": {"known_error": "In our only tests with gaps over 1 eV in r²SCAN, on three oxides and TiCoSb, whose gaps reach 2.2 eV, it fell short of all 14 measured coefficients, typically by a third."}}, "run_times": {"this_property": ["r²SCAN+SOC single point with band energies, 4 runs (8 atoms, 96 k-points): from 8 s (bands at 18 k-points) to 14 s (bands at 112 k-points) on 16 vCPUs (AMD EPYC), summing to 44 s.", "r²SCAN+SOC single point with band energies (8 atoms, 96 k-points, bands at 8 k-points): 11 s on 4 vCPUs (AMD EPYC).", "Gaussian-process model of a hybrid's correction to the bands, 3 runs: 2 s each on 4 vCPUs (AMD EPYC), summing to 6 s.", "HSE06+SOC single point with band energies, 2 runs (8 atoms, 48 k-points, light settings): 49 s (bands at 20 k-points) and 56 s (bands at 28 k-points) on 16 vCPUs (AMD EPYC).", "BoltzTraP2, band interpolation and Boltzmann transport (8 atoms, 12 bands, 281 irreducible k-points): 11 s on 4 vCPUs (AMD EPYC).", "BoltzTraP2, band interpolation and search for valleys (8 atoms, 12 bands, 281 irreducible k-points): 6 s on 4 vCPUs (AMD EPYC).", "Together these used 42 vCPU-minutes."]}}